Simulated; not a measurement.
{"formula": "PtAu3Sn6", "space_group": "P2_1/c", "property": "relaxed structure and formation energy", "method": {"name": "r²SCAN", "program": "dft", "known_error": "On alloys and other crystals with few anions or none in our tests, it missed measured formation enthalpies by 0.05 eV per atom and volumes by 1.5% on average. Its competing phases and elements may have used any of our builds. Put on one zero, their energies agreed within 0.13 meV per atom in nine of ten, but about one magnetic run in fifty ended in another state."}, "notes": ["The values with spin–orbit coupling rest on a further run, with no atom moved. All the others leave it out.", "The hull is built from a list of measured and predicted phases of these elements, in the same method. Most of those were relaxed by a learned potential and then loosely by DFT, which in a few left the potential's cell as it was.", "In our tests the cohesive energies of 22 transition metals missed by 0.4 eV per atom on average, and a compound carries its elements' errors in proportion.", "The states at the Fermi level are averaged over about 0.1 eV.", "A label such as Au1 counts that element's sites, in the structure's order.", "The formation energy is relative to fcc Pt, fcc Au and grey Sn.", "Our list of phases has no other structure of this formula, so none was compared.", "r²SCAN puts grey tin, the reference for Sn, about 0.1 eV per atom too far below white tin, the metal (against the real difference in Mehl et al., arXiv:2010.07168). So a metal's formation energy can be about 0.1 eV too high for each Sn atom, as our fit to measured intermetallics also finds, with a wide scatter. That changes its energy above the hull only where elemental Sn is a competing phase."], "structure": {"cell": {"a": 7.196, "b": 6.65, "c": 12.148, "beta": 125.1}, "sites": [["Pt", "2a", 0, 0, 0], ["Au", "2d", 0.5, 0, 0.5], ["Au", "4e", 0.2301, 0.1453, 0.752], ["Sn", "4e", 0.0819, 0.1683, 0.411], ["Sn", "4e", 0.2144, 0.6708, 0.4012], ["Sn", "4e", 0.4054, 0.5152, 0.7411]], "relaxed_in": "r²SCAN", "before_relaxation": {"source": "a calculated one from the Alexandria database", "space_group": "P2_1/c", "cell": {"a": 7.162, "b": 6.778, "c": 12.09, "beta": 125.46}, "sites": [["Pt", "2a", 0, 0, 0], ["Au", "2d", 0.5, 0, 0.5], ["Au", "4e", 0.204, 0.1801, 0.7342], ["Sn", "4e", 0.0751, 0.1563, 0.4142], ["Sn", "4e", 0.2557, 0.6353, 0.4118], ["Sn", "4e", 0.411, 0.5463, 0.7439]]}}, "values": {"formation_energy_eV_per_atom": -0.163, "energy_above_hull_meV_per_atom": 54, "cohesive_energy_eV_per_atom": 3.71, "band_gap_eV": 0.0, "states_at_fermi_level_per_eV_per_atom": 0.34, "unenhanced_sommerfeld_coefficient_mJ_per_K2_per_mol_of_atoms": 0.79, "density_g_per_cm3": 10.46, "volume_Å3_per_atom": 23.78, "magnetic_order": "none", "formation_energy_with_spin_orbit_eV_per_atom": -0.163, "band_gap_with_spin_orbit_eV": 0.0, "states_at_fermi_level_with_spin_orbit_per_eV_per_atom": 0.34, "dimensions_of_bonding": 3, "is_polar": false, "nearest_neighbours_Å": {"Pt–Sn": 2.67, "Au–Sn": 2.72}, "neighbours": {"Pt": "6 Sn (2 at 2.67, 2 at 2.69 and 2 at 2.70 Å) [octahedron, angles 81 to 99°]", "Au1": "6 Sn (2 at 2.76, 2 at 2.78 and 2 at 2.81 Å) [octahedron, angles 77 to 103°]", "Au2": "6 Sn at 2.72 to 2.96 Å [distorted trigonal prism]", "Sn1": "1 Pt at 2.67 Å, 3 Au (1 at 2.78, 1 at 2.86 and 1 at 2.96 Å) and 4 Sn at 3.10 to 3.56 Å", "Sn2": "1 Pt at 2.69 Å, 3 Au (1 at 2.76, 1 at 2.82 and 1 at 2.89 Å) and 3 Sn (1 at 3.10, 1 at 3.46 and 1 at 3.50 Å)", "Sn3": "1 Pt at 2.70 Å and 3 Au (1 at 2.72, 1 at 2.80 and 1 at 2.81 Å)"}, "shortest_distances_of_other_pairs_Å": {"Au–Au": 3.42, "Pt–Au": 3.44}, "lowest_mixture_of_other_formulas": [{"formula": "Au2Sn3", "space_group": "Pnma", "share_of_atoms": 0.667, "formation_energy_eV_per_atom": -0.115, "structure_is_from": "our own calculations"}, {"formula": "Pt2AuSn4", "space_group": "R-3m", "share_of_atoms": 0.233, "formation_energy_eV_per_atom": -0.412, "structure_is_by_analogy": true}, {"formula": "PtSn2", "space_group": "Fm-3m", "share_of_atoms": 0.1, "formation_energy_eV_per_atom": -0.438, "structure_is_from": "the Materials Project"}], "energy_above_that_mixture_meV_per_atom": 54}, "notes_on_the_results": {"notes": ["DFT reaches this structure both by itself and after a learned potential has taken the relaxation's first steps. No distortion of lower symmetry was looked for, except any that an order of spins or orbitals brings, so the crystal may be unstable against one.", "No lower state came from starting with parallel spins."]}, "run_times": {"relaxation_and_ground_state": ["The learned potential PET-MAD, first guess at the structure, which DFT may not use (20 atoms): 8 s on 4 vCPUs (AMD EPYC).", "r²SCAN single point, 2 runs (20 atoms, 24 k-points, spin-polarised): 38 to 39 s each on 4 vCPUs (Intel Xeon).", "r²SCAN single point, 4 runs (20 atoms): from 11 s (72 k-points, light settings) to 32 s (200 k-points) on 16 vCPUs (Intel Xeon), summing to 80 s.", "r²SCAN relaxation, 4 runs (20 atoms): from 25 s (36 k-points, 7 steps) to 50 s (200 k-points, 5 steps) on 16 vCPUs (Intel Xeon), summing to 2.4 min.", "r²SCAN single point with band energies (20 atoms, 96 k-points, bands at 174 k-points): 68 s on 16 vCPUs (Intel Xeon).", "r²SCAN single point with density of states (20 atoms, 48 k-points, 384-point k-mesh for the density of states): 32 s on 16 vCPUs (Intel Xeon).", "r²SCAN+SOC single point with density of states (20 atoms, 48 k-points, 384-point k-mesh for the density of states): 73 s on 16 vCPUs (Intel Xeon).", "Together these used 1.9 vCPU-hours."]}}